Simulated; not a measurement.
{"formula": "Mg2ZnWN4", "space_group": "I-42m", "property": "band gap under pressure", "method": {"name": "r²SCAN, from cells of slightly less and more volume with the shape and atoms relaxed, at 0 K", "program": "our DFT code", "known_error": "In our tests of r²SCAN on nine mostly stiff crystals without moments, the gap's dE/d ln V was on average 1.0 eV from the measured one and its dE/dP 7 meV per GPa, though a soft crystal's error per GPa can be many times that."}, "notes": ["The slopes leave out spin–orbit coupling, which can change them.", "The remaining notes are on the crystal's structure and ground state.", "The gap in r²SCAN is typically 20 to 30% too narrow, by our tests."], "structure": {"cell": {"a": 4.647, "c": 9.357}, "sites": [["Mg", "4d", 0, 0.5, 0.25], ["Zn", "2a", 0, 0, 0], ["W", "2b", 0, 0, 0.5], ["N", "8i", 0.2319, 0.2319, 0.3842]], "relaxed_in": "r²SCAN", "starting_structure": "a calculated one from the Alexandria database"}, "values": {"gap_slope_with_pressure_meV_per_GPa": 16.0, "gap_slope_with_log_volume_eV": -2.27, "least_direct_gap_slope_with_log_volume_eV": -2.35, "hydrostatic_bulk_modulus_GPa": 142}, "ground_state": {"method": "r²SCAN", "program": "our DFT code", "energy_above_hull_meV_per_atom": 32, "band_gap_eV": 2.41, "band_gap_with_spin_orbit_eV": 2.4, "magnetic_order": "none"}, "repeats": [{"of": "a calculation under pressure", "report": ["This is VASP's calculation of the response to pressure, in r²SCAN, after the crystal was relaxed again.", "Under pressure: with 2% less and more volume (steps of 0.02 in ln V), and the shape and atoms relaxed, the pressure changes by +2.99 and −2.73 GPa, which is a bulk modulus of 143 GPa.", "The r²SCAN gap changes by +45 meV when squeezed and by −46 meV when stretched, so dE/d ln V is −2.28 eV and dE/dP is 15.9 meV per GPa.", "The least direct gap changes by +47 meV when squeezed and by −48 meV when stretched, so its dE/d ln V is −2.36 eV and its dE/dP is 16.5 meV per GPa.", "To allow for noise, this repeat takes a kink 1.5 times as large as a first run would. It may leave a strained cell's shape less fully relaxed, and doesn't refine its search for the band edges."], "run_times": {"this_calculation": ["The learned potential PET-OMat, finite-difference Hessian to precondition DFT's relaxation, 4 runs (8 atoms): 8 to 9 s each on 4 vCPUs (AMD EPYC), summing to 34 s."]}}], "notes_on_the_results": {"notes": ["With 2% less and more volume (steps of 0.02 in ln V), and the shape and atoms relaxed, the pressure changes by +2.95 and −2.72 GPa, which is a bulk modulus of 142 GPa. Each 1% of volume changes a by 0.35% and c by 0.30%.", "The r²SCAN gap changes by +44 meV when squeezed and by −46 meV when stretched, so dE/d ln V is −2.27 eV and dE/dP is 16.0 meV per GPa.", "The least direct gap changes by +46 meV when squeezed and by −48 meV when stretched, so its dE/d ln V is −2.35 eV and its dE/dP is 16.6 meV per GPa."]}, "run_times": {"this_property": ["Our DFT code, r²SCAN relaxation in a fixed cell, 5 runs (8 atoms, 400 k-points): from 8 s (1 step) to 22 s (4 steps) on 4 vCPUs (AMD EPYC), summing to 67 s.", "Our DFT code, r²SCAN single point with band energies, 3 runs (8 atoms, 5×5×5 k-mesh, bands at 40 k-points): 7 s each on 4 vCPUs (AMD EPYC), summing to 21 s.", "Together these used 5.9 vCPU-minutes."]}}